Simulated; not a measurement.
{"formula": "TiBe3", "space_group": "R-3m", "property": "Bader charges", "method": {"name": "r²SCAN, with Bader's analysis of the density", "program": "our DFT code", "known_error": "In our tests on over 100 crystals, our DFT code's and VASP's mean charges of an element differed by 0.01 e in the median, and by about 0.3 e at most, in perchlorates, where our DFT code's match a calculation with all the electrons."}, "notes": ["Sites are numbered by element in the order of the structure's list, and are given only where an element's atoms differ by 0.05 e or more.", "A Bader charge is not an oxidation state: in a salt it's usually smaller, and in an alloy it also counts how the atoms share the space.", "Our own script averages the atoms' charges, and gives any maximum of the density on a bond between two like atoms of a non-metal or metalloid to those atoms.", "Electrons between the atoms, as in an electride, count as an atom's unless the density has a maximum there.", "The remaining notes are on the crystal's structure and ground state.", "r²SCAN can give a metal moments that are too large, or that the real one lacks, and can choose the wrong order."], "structure": {"cell": {"a": 4.481, "c": 21.153}, "sites": [["Ti", "3a", 0, 0, 0], ["Ti", "6c", 0, 0, 0.1422], ["Be", "3b", 0, 0, 0.5], ["Be", "6c", 0, 0, 0.3339], ["Be", "18h", 0.1656, 0.8344, 0.2521]], "relaxed_in": "r²SCAN", "starting_structure": "a calculated one from the Materials Project"}, "values": {"mean_charges_e": {"Ti": 1.14, "Be": -0.38}, "charges_of_unlike_sites_e": {"Ti1": 1.28, "Ti2": 1.07, "Be1": 0.17, "Be2": -2.71, "Be3": 0.31}, "mean_basin_volumes_Å3": {"Ti": 11.1, "Be": 9.9}}, "ground_state": {"method": "r²SCAN", "program": "our DFT code", "energy_above_hull_meV_per_atom": 0, "magnetic_order": "ferromagnetic"}, "run_times": {"this_property": ["Our DFT code, r²SCAN single point with Bader charges (12 atoms, 864 k-points, spin-polarised): 26 s on 16 vCPUs (AMD EPYC)."]}}